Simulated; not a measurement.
{"formula": "ScHf2TaC4", "space_group": "P2/m", "property": "band gap", "method": {"name": "HSE06, without phonons or spin–orbit coupling, but for the values that name the coupling", "program": "dft", "known_error": "In our tests HSE06 closed several narrow gaps, of up to 0.3 eV, and an optical one of 0.75 eV. A zero can also be false where the real crystal has a lower symmetry."}, "structure": {"cell": {"a": 5.6, "b": 3.243, "c": 5.624, "beta": 109.24}, "sites": [["Sc", "1a", 0, 0, 0], ["Hf", "1e", 0.5, 0.5, 0], ["Hf", "1g", 0.5, 0, 0.5], ["Ta", "1f", 0, 0.5, 0.5], ["C", "2m", 0.2437, 0, 0.7419], ["C", "2n", 0.2487, 0.5, 0.2583]], "relaxed_in": "r²SCAN", "starting_structure": "a calculated one from the Alexandria database"}, "values": {"band_gap_eV": 0.0, "band_gap_with_spin_orbit_eV": 0.0}, "ground_state": {"method": "r²SCAN", "program": "dft", "energy_above_hull_meV_per_atom": 22, "band_gap_eV": 0.0, "band_gap_with_spin_orbit_eV": 0.0, "magnetic_order": "none"}, "notes_on_the_results": {"notes": ["When HSE06 is made self-consistent with spin–orbit coupling, there is still no gap."]}, "run_times": {"this_property": ["HSE06 single point with band energies (8 atoms, 150 k-points, bands at 5 k-points): 23 s on 16 vCPUs (AMD EPYC).", "r²SCAN+SOC single point with band energies (8 atoms, 250 k-points, with a search for the band edges over many further k-points): 14 s on 16 vCPUs (AMD EPYC).", "HSE06+SOC single point with band energies (8 atoms, 150 k-points, bands at 1 k-point): 94 s on 16 vCPUs (AMD EPYC).", "Together these used 35 vCPU-minutes."]}}